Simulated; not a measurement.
{"formula": "NiCoPd2Te6", "space_group": "R3", "property": "plasma frequency and Fermi velocity", "method": {"name": "r²SCAN", "program": "The DFT code and BoltzTraP2 26.3.1", "known_error": "In our tests on 28 metals, its plasma frequencies missed the measured ones by 13% in the median and were mostly too high, most of all in the magnets Fe and FeSn, at 1.7 and 2.6 times the measured."}, "notes": ["BoltzTraP2 interpolated the bands from 1150 irreducible k-points. The sums over the Fermi surface are at 300 K, without spin–orbit coupling. The plasma frequency is Drude's, unscreened. All electrons are taken to have one mean free path λ, which isn't calculated. Correlations that make electrons heavier are left out.", "These are the figures of the magnetic order that is given, and can change much with that order.", "The remaining notes are on the crystal's structure and ground state.", "r²SCAN can give a metal moments that are too large, or that the real one lacks, and can choose the wrong order."], "values": {"plasma_frequency_eV": 2.9, "rms_fermi_velocity_1e5_m_per_s": 3.67, "resistivity_times_mean_free_path_1e-16_ohm_m2": 23.9, "lowest_plasma_frequency_eV": 2.86, "highest_plasma_frequency_eV": 3.0, "resistivity_times_mean_free_path_along_best_axis_1e-16_ohm_m2": 23.2, "resistivity_times_mean_free_path_along_worst_axis_1e-16_ohm_m2": 24.2, "spin_polarisation_of_current_percent": 45}, "structure": {"cell": {"a": 6.789, "c": 17.515}, "sites": [["Ni", "3a", 0, 0, 0], ["Co", "3a", 0, 0, 0.5012], ["Pd", "3a", 0, 0, 0.302], ["Pd", "3a", 0, 0, 0.8029], ["Te", "9b", -0.0189, 0.632, 0.2363], ["Te", "9b", 0.0362, 0.3559, 0.0704]], "relaxed_in": "r²SCAN", "starting_structure": "a calculated one from the Alexandria database"}, "ground_state": {"method": "r²SCAN", "program": "dft", "energy_above_hull_meV_per_atom": 82, "magnetic_order": "ferromagnetic"}, "notes_on_the_results": {"notes": ["The plasma frequency is 2.86 eV in the ab plane and 3.00 along c, with a root mean square of 2.90.", "The resistivity times λ is 24.2 × 10⁻¹⁶ Ω m² in the ab plane and 23.2 along c, with a harmonic mean of 23.9.", "The mean plasma frequency is 2.47 eV for the majority spin and 1.52 eV for the minority spin, which add in squares. In these sums the two spins have 0.25 and 0.31 states per eV and atom, with root-mean-square velocities of 4.65 and 2.60 × 10⁵ m/s. With one relaxation time, the current's spin polarisation is 45%, in favour of the majority spin."]}, "run_times": {"this_property": ["r²SCAN single point with band energies, 8 runs (10 atoms, 8×8×8 k-mesh, spin-polarised): from 65 s (bands at 60 k-points) to 3.5 min (bands at 575 k-points) on 16 vCPUs (Intel Xeon), summing to 18 min.", "BoltzTraP2, band interpolation and Boltzmann transport, 4 runs (10 atoms, 11 bands): from 3 s (60 irreducible k-points) to 7 s (1,150 irreducible k-points) on 4 vCPUs (AMD EPYC), summing to 17 s.", "Together these used 4.8 vCPU-hours."]}}